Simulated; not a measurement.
{"formula": "SrLa2HfO6", "space_group": "R3", "property": "Bader charges", "method": {"name": "r²SCAN, with Bader's analysis of the density", "program": "our DFT code", "known_error": "In our tests on over 100 crystals, our DFT code's and VASP's mean charges of an element differed by 0.01 e in the median, and by about 0.3 e at most, in perchlorates, where our DFT code's match a calculation with all the electrons."}, "notes": ["A Bader charge is not an oxidation state: in a salt it's usually smaller, and in an alloy it also counts how the atoms share the space.", "Our own script averages the atoms' charges, and gives any maximum of the density on a bond between two like atoms of a non-metal or metalloid to those atoms.", "The values leave out spin–orbit coupling.", "The remaining notes are on the crystal's structure and ground state.", "The gap in r²SCAN is typically 20 to 30% too narrow, by our tests."], "values": {"mean_charges_e": {"Sr": 1.58, "La": 2.12, "Hf": 2.66, "O": -1.41}, "mean_basin_volumes_Å3": {"Sr": 16.5, "La": 19.7, "Hf": 10.3, "O": 15.5}}, "structure": {"cell": {"a": 6.019, "c": 15.192}, "sites": [["Sr", "3a", 0, 0, 0], ["La", "3a", 0, 0, 0.228], ["La", "3a", 0, 0, 0.7294], ["Hf", "3a", 0, 0, 0.5098], ["O", "9b", 0.0538, 0.3409, 0.1129], ["O", "9b", 0.0648, 0.6626, 0.2699]], "relaxed_in": "r²SCAN", "starting_structure": "a calculated one from the Alexandria database"}, "ground_state": {"method": "r²SCAN", "program": "our DFT code", "energy_above_hull_meV_per_atom": 75, "magnetic_order": "none"}, "run_times": {"this_property": ["Our DFT code, r²SCAN single point with Bader charges (10 atoms, 6×6×6 k-mesh): 21 s on 4 vCPUs (AMD EPYC)."]}}